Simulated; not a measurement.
{"step": "Ru(tmm)(CO)2* → Ru(tmm)(CO)* + CO*", "abbreviations": {"tmm": "trimethylenemethane, C4H6"}, "face": "RuAl(110)", "about": "Part of a network of reactions for the thermal atomic layer deposition of RuAl on itself. The slab was cut from the crystal at rev-vdW-DF2's lattice (a = 2.993 Å), and is 6.3 Å thick, with its lowest 50% of atoms held and Al and Ru outermost. In rev-vdW-DF2 its surface energy is 42% above that of the lowest face that was tried, (100), at chemical potentials midway between those of the film's equilibria with its two neighbouring solids. In rev-vdW-DF2's tests of this slab with Cl, CO and an adatom, a finer k-mesh than the energies' moved an energy of adsorption by up to 0.007 eV (0.4%), a wider cell (where the site was the same) by 0.01 eV (0.6%), and more held layers by 0.05 eV (2.7%), where the percentages are of those energies' mean size. The clean slab has no moment in rev-vdW-DF2, but r²SCAN+rVV10 has a magnetic state that is 1 meV an atom lower, which isn't used.", "method": "Plane-wave PAW DFT in our DFT code. rev-vdW-DF2 made the structures and vibrations, from starts that learned potentials proposed, and r²SCAN+rVV10, optB88-vdW and RPBE are single points on those structures. optB88-vdW is close kin to rev-vdW-DF2, so their agreement shows little, and RPBE has no dispersion, so it binds large fragments too weakly. A star marks what is adsorbed. Each fragment is alone in its cell on a clean face, where a film that grows is crowded and rough. Energies are electronic, with no zero-point energy unless they say so. The slab is Al32Ru32, with its lowest 32 atoms held, in a cell of 1.01 nm² by 25 Å, with a dipole correction. Its k-mesh is 2×2 shifted for structures and 3×3 for energies, which are extrapolated from a Gaussian smearing of 0.2 eV. Each energy had a search for lower electronic states. rev-vdW-DF2's also tested for a magnet, and the other methods have spin only where it found one. Wavenumbers are with the slab held still, so by the reduced mass the stretch of a bond to one of its atoms is too low, by up to about half where that atom is much the lighter. Reactants and products are each at their lowest found, and apart, from runs that aren't among those timed here. Atoms count as bonded within 1.22 times the sum of their covalent radii plus 0.1 Å, and hollows of different stacking aren't told apart.", "search": "The learned potential PET-MAD began 18 scans and 40 guesses with the bonds half made, and refined the lowest, which it also tried at 24 other places. Another learned potential climbed from 32 copies of the lowest tops. DFT tried 2 of the lowest paths, and a lower one may exist. Moves between sites and conformers are taken to be faster than the step. One calculator jumped between all these structures, which is the likely cause of any warning on its trajectory's energy.", "known_errors": ["Against 15 barriers of small molecules on Ru, Rh, Ir and NiAl, derived from measurements (three are those of functionals that match molecular beams, one of them RPBE), the mean absolute error was 0.41 eV (46% of the mean size) in rev-vdW-DF2, 0.50 (55%) in r²SCAN+rVV10, 0.35 (39%) in optB88-vdW and 0.16 (18%) in RPBE. On average rev-vdW-DF2 put the 7 from the gas 0.56 eV (77%) too low, the 5 splittings on the surface 0.29 eV (31%) too low and the 3 recombinations 0.28 eV (22%) too high. In rev-vdW-DF2, 29 differences between them of over 0.2 eV (0.87 on average) were 58% off, and 86% had the right sign. So rev-vdW-DF2 missed our pass mark (0.2 eV and 25%, with differences under 50% off and 85% right in sign). RPBE met it. Trends between faces are barely tested. No measured case had a halogen, a precursor or a large ligand, or was on Mo or a silicide.", "In all 26 whole reactions that were checked against tabulated enthalpies (of metal halides, carbonyls and RuO₄), all four methods put the way from the gaseous precursor to the film too far uphill, by a mean 1.6 to 1.9 eV a molecule (47% to 57% of the mean size). Their spread doesn't show this error, and how it's shared among the steps is unknown.", "A random 162 steps were searched again on PET-MAD alone, about three times as hard and from another seed. In rev-vdW-DF2 its top was over 0.1 eV lower (about 14% of a typical barrier) in 24, and that much higher in 11. Only 10 of the lower ones were converged saddles that lead to the products, and those were at most 0.5 eV lower.", "As a test of the program alone, VASP made r²SCAN+rVV10 single points on the same structures for 1099 steps of smaller fragments without spin. Its barriers differed from our DFT code's by a mean 0.004 eV (0.6% of their mean size), and by at most 0.03."], "outcome": "The top is a saddle that was converged on DFT's forces, with a negative curvature along its mode. DFT relaxations from its two sides gave the structures before and after it. Those could stop at 0.05 eV/Å, so either may be a shelf and no true minimum.", "top_above_the_reactants_eV": {"rev-vdW-DF2": 0.25, "r²SCAN+rVV10": 0.29, "optB88-vdW": 0.22, "RPBE": 0.23, "range": "0.07 eV, 28% of their mean size (0.07 eV without RPBE)"}, "reaction_energy_eV": {"rev-vdW-DF2": -0.28, "r²SCAN+rVV10": -0.11, "optB88-vdW": -0.38, "RPBE": -0.66, "range": "0.55 eV, 154% of their mean size (0.27 eV without RPBE)", "signs": "agree"}, "rates": {"about": "By transition-state theory, at kT/h over the highest in free energy of the top and the two sides, with no tunnelling, diffusion or count of equivalent paths. Where two fragments meet, a constant is per site, and is to be multiplied by both coverages. The adsorbate's atoms vibrate harmonically on a rigid slab, with imaginary modes and those under 50 cm⁻¹ raised to that, which understates the entropy of what is loosely bound.", "°C": [200, 300, 400], "forward": {"rev-vdW-DF2_zero_point_change_to_the_top_eV": -0.01, "rev-vdW-DF2_prefactor_over_the_top_at_300_°C_per_s": "7.9e+12", "log10_rate_constant_per_s": {"rev-vdW-DF2": [10.3, 10.8, 11.1], "r²SCAN+rVV10": [9.9, 10.5, 10.9], "optB88-vdW": [10.6, 11.0, 11.3], "RPBE": [10.5, 11.0, 11.3], "range": [0.7, 0.5, 0.4], "range_without_RPBE": [0.7, 0.5, 0.4]}}, "backward": {"rev-vdW-DF2_zero_point_change_to_the_top_eV": -0.03, "rev-vdW-DF2_prefactor_over_the_top_at_300_°C_per_s": "3.7e+11", "log10_rate_constant_per_s": {"rev-vdW-DF2": [6.2, 7.2, 7.8], "r²SCAN+rVV10": [7.7, 8.4, 8.8], "optB88-vdW": [5.4, 6.5, 7.3], "RPBE": [2.4, 4.0, 5.2], "range": [5.3, 4.4, 3.6], "range_without_RPBE": [2.3, 1.9, 1.5]}}}, "in_rev-vdW-DF2": {"apart": {"Ru(tmm)(CO)2*": "Ru to 2 Al and 2 Ru; C to 1 Ru; C to 1 Al and 2 Ru (×3); C to 1 Al and 1 Ru; O to 1 Ru (×2)", "Ru(tmm)(CO)*": "Ru to 1 Al and 2 Ru; C to 1 Ru (×3); C to 2 Ru; H to 1 Ru", "CO*": "C to 1 Ru"}, "along_the_path": {"before": {"eV_against_the_top_on_the_structures_mesh": -0.26, "parting_Ru1–C14_Å": 2.01, "bonded": "Ru to 2 Al and 2 Ru; C to 1 Ru; C to 1 Al and 1 Ru; C to 1 Al and 2 Ru (×3); O to 1 Ru (×2)"}, "top": {"eV_against_the_top_on_the_structures_mesh": 0.0, "parting_Ru1–C14_Å": 2.42, "bonded": "Ru to 2 Al and 2 Ru; C to 1 Ru (×2); C to 1 Al and 2 Ru (×2); O to 1 Ru; C to 1 Al and 1 Ru"}, "after": {"eV_against_the_top_on_the_structures_mesh": -0.3, "parting_Ru1–C14_Å": 3.67, "bonded": "Ru to 2 Al and 2 Ru; C to 1 Ru (×3); C to 1 Al and 2 Ru (×2); O to 1 Ru"}}, "at_the_top": {"bonds_to_the_slab_Å": {"Ru1–Al(s)": [2.42, 2.53], "Ru1–Ru(s)": [2.75, 2.87], "C5–Ru(s)": [2.19], "C6–Ru(s)": [2.22], "C9–Al(s)": [2.3], "C9–Ru(s)": [2.3, 2.35], "C12–Ru(s)": [2.02, 2.35], "C12–Al(s)": [2.35], "O13–Ru(s)": [2.27], "C14–Ru(s)": [1.92], "C14–Al(s)": [2.54]}, "own_bonds_Å": {"Ru1–C2": 2.09, "C2–C5": 1.44, "C5–C6": 1.46, "C5–C9": 1.48, "C9–H10": 1.14, "Ru1–C12": 1.97, "C12–O13": 1.25, "Ru1–C14": 2.42, "C14–O15": 1.2}, "bader_charge_e": -2.28, "bader_charges_e": {"Ru1": -0.22, "C2": -0.18, "C5": -0.07, "C6": -0.23, "C9": -0.45, "C12": 0.3, "O13": -1.08, "C14": 0.6, "O15": -1.12}, "work_function_eV": {"clean": 4.91, "with_it": 4.71}, "d_band_centre_of_the_bonded_atoms_when_clean_eV": -0.83, "largest_move_of_a_slab_atom_Å": 0.36, "wavenumbers_cm-1": "220i 85 97 126 129 149 165 182 192 220 250 308 332 340 364 382 410 424 448 463 516 565 619 720 764 815 872 962 975 1000 1042 1095 1234 1299 1307 1396 1414 1442 1665 2504 2810 2927 2960 3040 3049", "structure_Å": "Ru1 0.00 0.00 1.88; C2 -1.47 0.39 3.31; H3 -1.90 -0.54 3.70; H4 -0.92 0.97 4.07; C5 -2.31 1.18 2.44; C6 -2.18 2.61 2.22; H7 -1.31 3.09 2.69; H8 -3.10 3.20 2.35; C9 -3.49 0.59 1.76; H10 -3.66 -0.51 2.03; H11 -4.41 1.15 2.05; C12 1.92 0.29 1.55; O13 2.83 0.85 2.19; C14 0.17 -2.41 1.72; O15 0.30 -2.15 2.89; Al(s) 0.68 1.48 -0.05; Al(s) -0.97 -1.02 -0.08; Ru(s) 1.76 -1.05 0.04; Ru(s) -1.88 1.50 0.32; Al(s) -4.51 1.51 -0.09; Ru(s) -3.54 -0.95 0.05; Ru(s) 3.33 1.41 0.05; Ru(s) -0.01 -3.41 0.09"}}, "run_times": ["a search for a fragment's poses with the learned potential PET-MAD (79 atoms): 686 s on 16 vCPUs (Intel Xeon).", "a search for a step's saddles with the learned potential PET-MAD (79 atoms): 788 s on 16 vCPUs (Intel Xeon).", "rev-vdW-DF2 search for a saddle and its ends in our DFT code, with the learned potential PET-MAD choosing the steps, 2 runs (79 atoms): 440 to 477 s each on 16 vCPUs (AMD EPYC, Intel Xeon).", "rev-vdW-DF2 relaxation of a slab in our DFT code (64 atoms): 22 s on 16 vCPUs (AMD EPYC).", "rev-vdW-DF2 single point on a slab in our DFT code, with a search for lower electronic states, 3 runs (64 to 79 atoms): 15 to 615 s each on 16 vCPUs (AMD EPYC, Intel Xeon).", "r²SCAN+rVV10 single point on a slab in our DFT code, with a search for lower electronic states, 2 runs (64 to 79 atoms): 202 to 204 s each on 16 vCPUs (Intel Xeon).", "optB88-vdW single point on a slab in our DFT code, with a search for lower electronic states, 2 runs (64 to 79 atoms): 29 to 122 s each on 16 vCPUs (AMD EPYC, Intel Xeon).", "RPBE single point on a slab in our DFT code, with a search for lower electronic states, 2 runs (64 to 79 atoms): 24 to 35 s each on 16 vCPUs (AMD EPYC).", "searches for saddles and their ends with a learned potential, and not DFT (79 atoms): 9 s on one shared H100.", "rev-vdW-DF2 force constants of an adsorbate by finite differences in our DFT code, 3 runs (79 atoms): 239 to 1,264 s each on 16 vCPUs (AMD EPYC, Intel Xeon)."]}